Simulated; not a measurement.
{"formula": "PrPt3B", "space_group": "P4mm", "property": "electric field gradients and quadrupole couplings", "method": {"name": "r²SCAN", "program": "our DFT code", "known_error": "These runs use's own PAW data, which differ from the ground state's."}, "notes": ["The gradients are for atoms at rest. Vzz is the tensor's principal value of largest size. A coupling is the size of eQVzz/h, for the isotope's tabulated quadrupole moment Q (Stone, IAEA, INDC(NDS)-0833, 2021). A site's number counts its element's sites in the structure's order.", "Spin–orbit coupling is left out, which can move the gradients at and beside Pt. In our tests it moved some heavy elements' by next to nothing, and Bi's in Bi₂Se₃ by over half.", "In our tests on five metals of lanthanides with 4f in the core, each relaxed in both codes, our DFT code's and VASP's gradients at atoms other than the lanthanide and Pt differed by up to a quarter, and small ones and their asymmetries by more.", "Any hyperfine field from the 4f moments of Pr is left out.", "The remaining notes are on the crystal's structure and ground state.", "Pr is calculated as trivalent, with its 4f electrons held in the core, so their moment and levels are left out. Its PAW file is pslibrary's, regenerated with an added f projector that was set by agreement with VASP.", "The ground state's values with spin–orbit coupling are our DFT code's without it, plus the changes that VASP finds in r²SCAN, since our DFT code can't add it with our PAW files that hold 4f electrons in the core."], "caution": "Some of these results are doubtful; see the notes after them.", "structure": {"cell": {"a": 4.036, "c": 5.092}, "sites": [["Pr", "1a", 0, 0, 0], ["Pt", "1b", 0.5, 0.5, 0.116], ["Pt", "2c", 0.5, 0, 0.5165], ["B", "1b", 0.5, 0.5, 0.7028]], "relaxed_in": "r²SCAN", "starting_structure": "a measured one from the Crystallography Open Database"}, "values": {"sites": {"Pr": {"Vzz_1e21_V_per_m2": null}, "Pt1": {"Vzz_1e21_V_per_m2": -36.0, "asymmetry": 0.0, "Vzz_axis": "along c (towards a neighbouring B)"}, "Pt2": {"Vzz_1e21_V_per_m2": 20.5, "asymmetry": 0.54, "Vzz_axis": "along c"}, "B": {"Vzz_1e21_V_per_m2": -0.68, "asymmetry": 0.0, "isotope": "11B", "quadrupole_coupling_size_MHz": 0.664, "highest_NQR_line_MHz": 0.332}}}, "ground_state": {"method": "r²SCAN", "program": "our DFT code", "energy_above_hull_meV_per_atom": 0, "magnetic_order_without_4f_moments": "none"}, "notes_on_the_results": {"notes": ["In 10²¹ V/m², Vzz comes out as −0.98 (asymmetry 0.00) at Pr. That isn't given as a value, since the 4f electrons are frozen as a round shell, which leaves out their own gradient.", "By Löwdin's projections in our DFT code, Pt1's d orbitals hold 8.97 electrons, and dxy + dx²−y² − (dxz + dyz)/2 − dz² is +0.17, with z along the axis of Vzz; Pt2's d orbitals hold 8.93 electrons, and dxy + dx²−y² − (dxz + dyz)/2 − dz² is −0.13, with z along the axis of Vzz. These counts move charge from anions to cations, so they compare only between sites with like neighbours, and to about 0.03 electron. A positive imbalance makes Vzz more positive, but uneven p orbitals, which aren't counted, often outweigh it.", "The gradient at Pt1 and Pt2 is what is left of large parts that cancel.", "At B, a coarser mesh of k-points may change the gradient by up to a quarter, or by 0.04 × 10²¹ V/m² where it is small.", "We haven't compared a gradient at Pt1 and Pt2 with measurement, so the known error doesn't cover it."]}, "run_times": {"this_property": ["Our DFT code, r²SCAN single point with electric field gradients (5 atoms, 4,800 k-points): 2.4 min on 4 vCPUs (Intel Xeon).", "Our DFT code, r²SCAN single point with electric field gradients on a coarser k-mesh as a check (5 atoms, 2,178 k-points): 22 s on 4 vCPUs (Intel Xeon).", "Our DFT code, r²SCAN single point (5 atoms, 1,008 k-points): 18 s on 4 vCPUs (AMD EPYC).", "Together these used 12 vCPU-minutes."]}}